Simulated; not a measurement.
{"formula": "RbF", "space_group": "Fm-3m", "property": "a first look at the phonon spectrum and its stability", "method": {"name": "harmonic phonons in a learned potential, starting from the crystal as relaxed in r²SCAN", "program": "the learned potential PET-OMAD", "settings": {"potential": "PET-OMAD"}, "run_in": "PET-OMAD", "by_quantity": ["standard entropy: PET-OMAD, harmonic, on a structure that the potential relaxed and DFT didn't, at 298 K", "heat capacity: PET-OMAD, harmonic, at constant volume, on a structure that the potential relaxed and DFT didn't, at 298 K", "highest phonon at Γ without LO–TO splitting: PET-OMAD, harmonic, on a structure that the potential relaxed and DFT didn't"], "in_general": "The potential, and not DFT, relaxes the crystal. Force constants come from moving each atom in a supercell. A potential has no electric fields or spins, so the LO–TO splitting is missing. In PET-MAD, 14 of 217 non-magnetic crystals known at room temperature have imaginary modes, and nine in ten of the stable ones' entropies lie within 8% of measured ones (CRC Handbook; Robie and Hemingway, 1995). The potential gives the forces, and no DFT is run. Our own scripts relax the crystal, and find the force constants and frequencies at the calculated wavevectors. phonopy interpolates, and the scripts sum over its modes."}, "notes": ["Dispersion: every mode's frequency in cm⁻¹ along three lines from Γ, in the reciprocal axes of the conventional cell, up to the wave that doubles the primitive cell. A point with * is interpolated."], "values": {"has_no_imaginary_phonon_by_a_learned_potential": true, "lowest_optical_phonon_at_Γ_(negative_if_imaginary)_by_a_learned_potential_in_cm⁻¹": 147, "highest_phonon_at_Γ_without_the_LO_shift_by_a_learned_potential_in_cm⁻¹": 147, "lowest_phonon_among_the_waves_that_double_the_cell_(negative_if_imaginary)_by_a_learned_potential_in_cm⁻¹": 57, "most_imaginary_phonon_(negative_or_0_if_there_is_none)_by_a_learned_potential_in_cm⁻¹": 0, "top_of_the_phonon_spectrum_by_a_learned_potential_in_cm⁻¹": 262, "mean_phonon_frequency_by_a_learned_potential_in_cm⁻¹": 128, "ratio_of_the_lowest_phonon_gap's_upper_edge_to_its_lower_(1_if_there_is_no_gap)_by_a_learned_potential": 1.28, "zero-point_energy_by_a_learned_potential_in_meV_per_atom": 23.7, "vibrational_entropy_at_298_K_by_a_learned_potential_in_J/(K·mol_of_atoms)": 40.6, "harmonic_heat_capacity_at_298_K_by_a_learned_potential_in_J/(K·mol_of_atoms)": 24.0}, "structure": {"cell": {"a": 5.636}, "sites": [["Rb", "4a", 0, 0, 0], ["F", "4b", 0.5, 0.5, 0.5]], "relaxed_in": "r²SCAN", "starting_structure": "a measured one from the Crystallography Open Database"}, "notes_on_the_results": {"notes": ["Harmonic phonons in the learned potential PET-OMAD, which learned PBEsol, from moving each atom in a supercell at least 19 Å across. The potential itself relaxed the crystal, to 22.09 Å³ per atom, and every value here is for that structure, which DFT didn't relax. The potential has no electric fields, so a polar insulator's LO–TO splitting is missing, and the top of its spectrum may be too low.", "Stability: no mode is imaginary at the wavevectors that were calculated, and the interpolation finds none between them, though it can miss a weak instability to a uniform strain.", "At Γ the optical modes are at 147 (×3) cm⁻¹. The whole spectrum's top is 262 cm⁻¹.", "On the zone's boundary, where a wave doubles the cell, the lowest mode at each point is 57 cm⁻¹ at X and 66 cm⁻¹ at L. The softest has 89% of its kinetic energy on Rb and 11% on F, and moves the atoms mostly across the wavevector. Rb moves furthest.", "Branches, with each element's share of their kinetic energy: 3 from 0 to 115 cm⁻¹ (95% Rb); 3 from 147 to 262 cm⁻¹ (95% F). The gap between them is 32 cm⁻¹ wide, and the frequency of its upper edge is 1.28 times that of its lower edge.", "The mean frequency is 128 cm⁻¹. By element it is 79 for Rb and 176 for F. At 298 K the root-mean-square displacement along one axis is 0.139 Å for Rb and 0.139 Å for F.", "The zero-point energy is 23.7 meV per atom, and the vibrational free energy, with it, is −45 meV per atom at 298 K, −202 at 600 K and −470 at 1000 K. At 298 K the entropy is 40.6 and the heat capacity at constant volume 24.0 J/(K·mol of atoms), which is 96% of 3R. These leave out anharmonicity, thermal expansion and any part of the electrons or spins.", "Along (ζ, 0, 0), ζ = 0: 0 (×3), 147 (×3); ζ = 1/4*: 30 (×2), 52, 154 (×2), 220; ζ = 1/2: 43 (×2), 92, 155 (×2), 230; ζ = 3/4*: 53 (×2), 102, 158 (×2), 197; ζ = 1: 57 (×2), 96, 161 (×2), 182.", "Along (ζ, ζ, 0), ζ = 0: as above; ζ = 1/4: 35, 45, 67, 152, 152, 255; ζ = 1/2: 66, 67, 101, 161, 164, 231; ζ = 3/4: 64, 87, 89, 162, 177, 190; ζ = 1: 57 (×2), 96, 161 (×2), 182.", "Along (ζ, ζ, ζ), ζ = 0: as above; ζ = 1/8*: 30 (×2), 42, 151 (×2), 216; ζ = 1/4*: 50 (×2), 75, 156 (×2), 262; ζ = 3/8*: 62 (×2), 106, 159 (×2), 250; ζ = 1/2: 66 (×2), 115, 162 (×2), 247."]}, "run_times": {"this_calculation": ["The learned potential PET-OMAD, relaxation, and finite-displacement phonons in a supercell (256 atoms, 12 displacements): 20 s on 4 vCPUs (AMD EPYC).", "phonopy, phonon spectrum and thermal properties from given force constants (2 atoms): 2 s on 4 vCPUs (AMD EPYC).", "phonopy, phonon dispersion from given force constants (2 atoms): 2 s on 4 vCPUs (AMD EPYC).", "Together these used 96 vCPU-seconds."]}}